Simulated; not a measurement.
{"formula": "KBiZn4O7", "space_group": "P6_3mc", "property": "spin–orbit splittings at the band edges", "method": {"name": "r²SCAN with spin–orbit coupling", "program": "dft", "known_error": "In our tests on 11 semiconductors with no atom heavier than tellurium, r²SCAN's split-off energies were typically 5% under the measured ones (in Carrier and Wei, arXiv:cond-mat/0403409), while its gaps are usually too narrow, and its spin splittings have had only one test against measurement (Sakano et al., arXiv:1205.3005)."}, "notes": ["The bands, and so the gap, were made self-consistent with spin–orbit coupling, with no atom moved.", "Coordinates of k are in the reciprocal axes of the conventional cell.", "The remaining notes are on the crystal's structure and ground state.", "The gap of an oxide of Zn, Cd, In or tetravalent Sn in r²SCAN is often half the real one."], "structure": {"cell": {"a": 6.246, "c": 10.159}, "sites": [["K", "2b", "1/3", "2/3", 0], ["Bi", "2b", "1/3", "2/3", 0.3742], ["Zn", "2a", 0, 0, 0.4322], ["Zn", "6c", 0.1706, 0.8294, 0.6863], ["O", "2a", 0, 0, 0.241], ["O", "6c", 0.1719, 0.8281, 0.4947], ["O", "6c", 0.4946, 0.5054, 0.2546]], "relaxed_in": "r²SCAN", "starting_structure": "a guess, made by putting other elements into another crystal's structure, and relaxing or resizing it with learned potentials"}, "values": {"r²SCAN_gap_without_the_coupling_eV": 0.45, "r²SCAN_gap_with_the_coupling_eV": 0.47, "valence_top_at": "near k = (0.08, 0, 0)", "conduction_bottom_at": "Γ", "valence_spin_splitting_meV": 4, "valence_spin_splitting_coefficient_α_eV_Å": "under 0.05", "conduction_spin_splitting_meV": 0, "conduction_spin_splitting_coefficient_α_eV_Å": "under 0.05"}, "ground_state": {"method": "r²SCAN", "program": "dft", "energy_above_hull_meV_per_atom": 0, "magnetic_order": "none"}, "notes_on_the_results": {"notes": ["Without the coupling, neither edge is a threefold level that lies clear of the other bands, so no split-off energy is given.", "Spins at the valence edge: the band's two branches lie 4.4 meV apart. The edge lies 0.097 Å⁻¹ from Γ, where time reversal makes them meet, and 2.7 meV higher than the band there. Near Γ they have no splitting that is linear in k, or one with a coefficient under 0.05 eV Å. The fit gives about 0.039, which is too small to be resolved here.", "Spins at the conduction edge: the band's two branches lie within 1 meV of each other. Near Γ they have no splitting that is linear in k, or one with a coefficient under 0.05 eV Å. The fit gives about 0.021, which is too small to be resolved here."]}, "run_times": {"this_property": ["r²SCAN+SOC single point with band energies (26 atoms, 75 k-points, with a search for the band edges over many further k-points): 2.0 min on 16 vCPUs (AMD EPYC)."]}}